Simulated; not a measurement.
{"series": "Mo on Ga's site in GaP, at each charge, as a scatterer of heat", "what_changes": "the charge", "about": "These values are gathered from the members' own records, and the series may have further members that aren't given here. A pair of members is compared in the methods that have both. The methods disagree on it if two put it in opposite orders, each by more than any stated margin, and it's otherwise too close to tell if one is within that margin. Signs are counted likewise. A percentage is null where the mean size is within the margin. Agreement between methods doesn't show that they're right.", "quantities": [{"quantity": "the thermal resistivity that 1e20 defects per cm³ add at 300 K, in m K/kW", "methods_and_checks": ["Each value is from VASP's force constants in that method, our T-matrix for one defect, and phono3py's Boltzmann equation, with our own sum over the three lowest branches. HSE06 and PBEsol take part of their force constants from r²SCAN, so the three aren't independent. Scattering by free carriers is left out, and for dopants that give them the measured added resistivity is typically four times r²SCAN's. For other impurities r²SCAN's is typically off by a factor of 1.6, either way. Both missed our pass mark of 1.5. Defects nearly always lower the conductivity, so the tally of signs says little here."], "members": [{"member": "a charge of +1", "r²SCAN": 5.8, "HSE06": 6.19, "PBEsol": 7.4}, {"member": "a charge of −1", "r²SCAN": 2.73, "HSE06": 2.69, "PBEsol": 4.23}], "agreement": {"all methods": {"on_each_member's_sign": {"agree": 2, "disagree": 0}, "on_each_pair's_order": {"agree": 1, "disagree": 0}}, "HSE06 against r²SCAN": {"on_each_member's_sign": {"agree": 2, "disagree": 0}, "on_each_pair's_order": {"agree": 1, "disagree": 0}, "mean_difference": 0.175, "mean_absolute_difference_as_percent_of_the_mean_size": 5.0, "mean_absolute_difference_in_changes_between_members_as_percent_of_their_mean_size": 14.0}, "PBEsol against r²SCAN": {"on_each_member's_sign": {"agree": 2, "disagree": 0}, "on_each_pair's_order": {"agree": 1, "disagree": 0}, "mean_difference": 1.55, "mean_absolute_difference_as_percent_of_the_mean_size": 36.3, "mean_absolute_difference_in_changes_between_members_as_percent_of_their_mean_size": 3.3}}}, {"quantity": "the fall in the conductivity, as a mean over directions, at 300 K with 1e20 defects per cm³, in per cent", "methods_and_checks": ["Each value is from VASP's force constants in that method, our T-matrix for one defect, and phono3py's Boltzmann equation, with our own sum over the three lowest branches. HSE06 and PBEsol take part of their force constants from r²SCAN, so the three aren't independent. Scattering by free carriers is left out, and for dopants that give them the measured added resistivity is typically four times r²SCAN's. For other impurities r²SCAN's is typically off by a factor of 1.6, either way. Both missed our pass mark of 1.5. Defects nearly always lower the conductivity, so the tally of signs says little here."], "members": [{"member": "a charge of +1", "r²SCAN": 37.3, "HSE06": 41.2, "PBEsol": 42.1}, {"member": "a charge of −1", "r²SCAN": 21.9, "HSE06": 23.3, "PBEsol": 29.4}], "agreement": {"margin": 1.0, "all methods": {"on_each_member's_sign": {"agree": 2, "disagree": 0}, "on_each_pair's_order": {"agree": 1, "disagree": 0}}, "HSE06 against r²SCAN": {"on_each_member's_sign": {"agree": 2, "disagree": 0}, "on_each_pair's_order": {"agree": 1, "disagree": 0}, "mean_difference": 2.65, "mean_absolute_difference_as_percent_of_the_mean_size": 9.0, "mean_absolute_difference_in_changes_between_members_as_percent_of_their_mean_size": 16.2}, "PBEsol against r²SCAN": {"on_each_member's_sign": {"agree": 2, "disagree": 0}, "on_each_pair's_order": {"agree": 1, "disagree": 0}, "mean_difference": 6.15, "mean_absolute_difference_as_percent_of_the_mean_size": 20.8, "mean_absolute_difference_in_changes_between_members_as_percent_of_their_mean_size": 17.5}}}, {"quantity": "the guest's mean stiffness against being moved alone, as a change in per cent from that of the atom that it replaces", "methods_and_checks": ["Each value is from VASP's force constants in that method, our T-matrix for one defect, and phono3py's Boltzmann equation, with our own sum over the three lowest branches. HSE06 and PBEsol take part of their force constants from r²SCAN, so the three aren't independent. Scattering by free carriers is left out, and for dopants that give them the measured added resistivity is typically four times r²SCAN's. For other impurities r²SCAN's is typically off by a factor of 1.6, either way. Both missed our pass mark of 1.5."], "members": [{"member": "a charge of +1", "r²SCAN": 52.0, "HSE06": 45.0, "PBEsol": 61.0}, {"member": "a charge of −1", "r²SCAN": 84.0, "HSE06": 74.0, "PBEsol": 91.0}], "agreement": {"margin": 2.0, "all methods": {"on_each_member's_sign": {"agree": 2, "disagree": 0}, "on_each_pair's_order": {"agree": 1, "disagree": 0}}, "HSE06 against r²SCAN": {"on_each_member's_sign": {"agree": 2, "disagree": 0}, "on_each_pair's_order": {"agree": 1, "disagree": 0}, "mean_difference": -8.5, "mean_absolute_difference_as_percent_of_the_mean_size": 12.5, "mean_absolute_difference_in_changes_between_members_as_percent_of_their_mean_size": 9.4}, "PBEsol against r²SCAN": {"on_each_member's_sign": {"agree": 2, "disagree": 0}, "on_each_pair's_order": {"agree": 1, "disagree": 0}, "mean_difference": 8.0, "mean_absolute_difference_as_percent_of_the_mean_size": 11.8, "mean_absolute_difference_in_changes_between_members_as_percent_of_their_mean_size": 6.2}}}]}